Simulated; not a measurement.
{"material": "ZrSi₂ on BP(001)", "family": "semiconductors under one contact", "design": {"semiconductor": "BP", "face": "(001)", "contact": "ZrSi2"}, "name": "ZrSi₂ on BP(001)", "semiconductor": "BP", "semiconductor_face": "(001)", "contact": "ZrSi2", "contact_structure": "C49", "contact_space_group": "Cmcm", "spin": "none, so any magnetic order is left out", "terminating_element": null, "segregated_element": null, "method": "Periodic cells of alternating semiconductor and contact, each with two interfaces and its own orientation of the contact, which takes the strain. The learned potential PET-MAD chose each cell's endings and arrangement. Our DFT code then relaxed all but the semiconductor's middle in r²SCAN (PAW, 480 eV). A barrier joins r²SCAN's Fermi level to the bulk's HSE06 band edges through the electrostatic potential in that middle, with spin–orbit coupling in the valence edge. It and the interface energy are means of the cell's two interfaces. The interface energy is against the bulk semiconductor and the strained contact, whose strain energy is the learned potential's, at the chemical potentials given, which are in the middle of any range that is left free, and against the pure element for any added atoms. That with no reservoir has each cell at the potentials that favour it least, of those that the two crystals allow. A relaxation has settled once its forces are under 0.12 eV/Å and the next step promises under 0.03 eV, or once they are under 0.35 eV/Å and two steps have gained under 0.03 eV.", "check_against_measurements": {"summary": "The calculated electron barriers were compared with 84 published values, for cleanly laid metals and a few silicides on 16 semiconductors, and their difference between two semiconductors under one contact was 0.42 eV off (root mean square), or 0.38 eV without two partly finished cases. Diamond, SiC, GaN and ZnO were then set aside, as their barriers had been 0.6 to 1.2 eV off in separate checks of changing the contact, and on the other eleven it was 0.30 eV off, against 0.58 eV for predicting none, with barriers that were 0.16 eV too low on average, and nearly 0.4 eV on ZnS, ZnTe and CdTe. The difference between two contacts on one III–V crystal was worse than predicting none, and so was that between two nitrides or other such compounds on Si or Ge. On Ge, counting a later comparison, six of the seven contacts that were calculated under 0.35 eV measure 0.49 to 0.60. The ordered alloys, InAs, GaSb, AlSb, AlP, BP, BAs, BeTe, CdSe, the polar faces of CdS, compound contacts on any of these but Si and Ge, hole barriers, interface energies and the effect of changing the face are unchecked.", "properties": {"electron barrier": {"bar": "missed, with an error in a change of 0.42 eV, against a bar of 0.40 and 1.50 for predicting no change, once two partly finished cases are counted", "least_change_taken_as_resolved": "0.45 eV"}}, "failed": {"a barrier's change between two contacts on one III–V crystal": "an error in a change of 0.22 eV, against a bar of 0.40 and 0.17 for predicting no change", "a barrier's change between two nitrides or other such compounds on Si or Ge": "an error in a change of 0.36 eV, against a bar of 0.40 and 0.26 for predicting no change"}}, "notes": ["with one cell, the barrier is that of the arrangement found, and another search could give a different one", "every interface is clean and at 0 K; the search lets the outer 3 to 4 Å of each crystal mix, which for a reactive metal can take up most or all of the contact, as that may be only 11 Å thick", "the search is short and can miss the lowest arrangement, and the barriers have no image lowering or band bending", "the k-mesh is shifted to leave out the zone's centre, so states at a band's very edge aren't sampled; a negative barrier means that the Fermi level lies in the band, and its size is rough", "VASP supplied the band edges' small steps from the k-mesh to the true extrema, and the spin–orbit shift"], "caution": "Some of these results are doubtful; see the notes after them.", "electron_barrier_eV": 1.37, "hole_barrier_eV": 0.58, "hse06_band_gap_eV": 1.95, "interface_energy_J_per_m2": 0.79, "interface_energy_with_no_reservoir_J_per_m2": 1.86, "values_are": "means over the cells", "cells_without_a_result": 0, "barrier_standard_error_eV": 0.21, "barrier_standard_error_is": "from the difference between a cell's two interfaces", "chemical_potentials_against_the_elements_eV": {"B": -0.48, "P": -0.48, "Zr": -0.99, "Si": -0.5}, "cells": [{"contact_face": "(010)", "contact_strains_percent": [-2.3, -2.8], "area_angstrom2": 51.3, "formula": "B45P50Si31Zr20", "electron_barrier_eV": 1.37, "hole_barrier_eV": 0.58, "interface_energy_J_per_m2": 0.79, "rough_electron_barriers_at_the_semiconductors_upper_and_lower_faces_from_the_field_in_its_middle_eV": [1.57, 1.16], "k_mesh": [4, 4, 1], "largest_force_eV_per_angstrom": 0.118, "relaxation_settled": true, "thickest_mixed_layer_angstrom": 0.0, "contact_atoms": 51, "contact_atoms_over_3.6_angstrom_from_the_semiconductors": 35, "structure_from_the_learned_potential": {"lattice_angstrom": [[3.205, 6.409, 0.0], [-6.409, 3.205, 0.0], [0.635, -0.951, 39.337]], "species": ["Zr", "Zr", "Zr", "Zr", "Si", "Si", "Si", "Si", "Si", "Si", "Si", "Zr", "Zr", "Zr", "Zr", "P", "P", "P", "P", "P", "P", "B", "B", "B", "B", "B", "P", "P", "P", "P", "P", "B", "B", "B", "B", "B", "P", "P", "P", "P", "P", "B", "B", "B", "B", "B", "P", "P", "P", "P", "P", "B", "B", "B", "B", "B", "P", "P", "P", "P", "P", "B", "B", "B", "B", "B", "P", "P", "P", "P", "P", "B", "B", "B", "B", "B", "P", "P", "P", "P", "P", "B", "B", "B", "B", "B", "P", "P", "P", "P", "P", "B", "B", "B", "B", "B", "P", "P", "P", "P", "P", "B", "B", "B", "B", "B", "P", "P", "P", "P", "Zr", "Zr", "Zr", "Zr", "Si", "Si", "Si", "Si", "Si", "Si", "Si", "Si", "Zr", "Zr", "Zr", "Zr", "Si", "Si", "Si", "Si", "Si", "Si", "Si", "Si", "Zr", "Zr", "Zr", "Zr", "Si", "Si", "Si", "Si", "Si", "Si", "Si", "Si"], "cartesian_positions_angstrom": [[0.147, 6.554, -15.885], [-3.026, 8.15, -15.859], [-1.377, 3.331, -15.842], [-4.698, 4.983, -15.83], [-3.814, 2.562, -15.041], [-2.245, 5.723, -14.982], [-0.741, 0.847, -14.81], [1.038, 4.296, -14.762], [0.175, 2.546, -13.51], [-1.362, 7.35, -13.488], [-3.067, 4.12, -13.455], [-5.489, 3.298, -12.795], [-0.697, 4.935, -12.65], [-3.827, 6.558, -12.653], [-2.137, 1.742, -12.501], [1.726, 5.673, -11.954], [-1.58, 5.882, -10.246], [-1.574, 3.503, -10.231], [-4.799, 5.933, -10.201], [-4.843, 3.65, -10.193], [1.577, 6.746, -10.123], [-3.194, 6.289, -9.103], [-3.224, 3.281, -9.095], [-0.017, 6.363, -9.088], [0.018, 3.18, -9.084], [-0.003, 0.1, -9.052], [-3.191, 8.0, -8.046], [-0.041, 8.024, -8.005], [0.062, 4.783, -7.941], [-0.032, 1.633, -7.873], [-3.192, 4.793, -7.862], [-1.618, 8.017, -6.846], [1.645, 4.797, -6.823], [-1.645, 1.612, -6.8], [-1.566, 4.794, -6.792], [-4.814, 4.818, -6.765], [-4.82, 3.196, -5.672], [1.616, 3.215, -5.655], [1.603, 6.405, -5.684], [-1.609, 3.203, -5.656], [-1.589, 6.416, -5.685], [0.005, 6.409, -4.54], [-3.213, 3.205, -4.531], [-3.19, 6.411, -4.533], [-0.005, 0.001, -4.535], [0.002, 3.205, -4.53], [-3.205, 1.602, -3.399], [-3.205, 4.807, -3.399], [-3.205, 8.012, -3.399], [0.0, 1.602, -3.399], [0.0, 4.807, -3.399], [1.602, 4.807, -2.266], [-1.602, 1.602, -2.266], [-1.602, 4.807, -2.266], [-1.602, 8.012, -2.266], [-4.807, 4.807, -2.266], [1.602, 6.409, -1.133], [-1.602, 3.205, -1.133], [-1.602, 6.409, -1.133], [-4.807, 3.205, -1.133], [1.602, 3.205, -1.133], [-3.205, 6.409, 0.0], [0.0, 0.0, 0.0], [0.0, 3.205, 0.0], [0.0, 6.409, 0.0], [-3.205, 3.205, 0.0], [-3.205, 8.012, 1.133], [0.0, 1.602, 1.133], [0.0, 4.807, 1.133], [-3.205, 1.602, 1.133], [-3.205, 4.807, 1.133], [-1.602, 4.807, 2.266], [-1.602, 8.012, 2.266], [-4.807, 4.807, 2.266], [1.602, 4.807, 2.266], [-1.602, 1.602, 2.266], [-1.602, 6.409, 3.399], [-4.807, 3.205, 3.399], [1.602, 3.205, 3.399], [1.602, 6.409, 3.399], [-1.602, 3.205, 3.399], [0.007, 3.21, 4.545], [-0.008, 6.406, 4.534], [-3.197, 3.208, 4.534], [-3.212, 6.404, 4.545], [0.0, -0.0, 4.511], [-0.019, 4.818, 5.706], [-3.205, 1.602, 5.656], [-3.189, 4.794, 5.706], [-3.241, 8.031, 5.651], [0.035, 1.582, 5.651], [-1.652, 8.028, 6.732], [-1.554, 1.586, 6.733], [1.578, 4.836, 6.832], [-4.786, 4.777, 6.833], [-1.604, 4.805, 6.897], [1.6, 3.203, 7.932], [-1.653, 6.511, 7.958], [-1.555, 3.1, 7.96], [-4.78, 3.127, 7.98], [1.573, 6.484, 7.98], [-0.068, 7.095, 8.974], [-3.142, 2.516, 8.974], [-3.271, 6.557, 9.051], [0.062, 3.053, 9.051], [3.202, 6.408, 9.136], [-3.8, 7.985, 10.315], [0.591, 1.626, 10.318], [-2.52, 3.197, 10.737], [-0.688, 6.416, 10.739], [-0.022, 3.992, 11.464], [-3.186, 5.62, 11.466], [-4.799, 2.403, 11.58], [1.59, 7.21, 11.58], [1.602, 3.204, 13.66], [-1.602, 4.806, 13.695], [-6.409, 3.204, 13.704], [0.809, 5.592, 13.704], [-4.015, 4.018, 13.705], [-2.404, 7.202, 13.705], [-0.801, 2.409, 13.705], [-0.0, 8.01, 13.738], [-0.802, 6.4, 15.884], [2.402, 4.801, 15.881], [-2.403, 3.209, 15.884], [0.8, 1.605, 15.881], [0.0, 4.003, 16.745], [-3.208, 5.607, 16.74], [1.6, 7.208, 16.736], [-1.604, 8.81, 16.731], [0.796, 5.608, 18.286], [-2.404, 7.208, 18.281], [-0.805, 2.4, 18.284], [-4.011, 4.003, 18.279], [1.602, 3.202, 19.128], [-1.608, 4.801, 19.137], [3.203, 6.406, 19.127], [-0.002, 8.013, 19.138], [-4.004, 8.009, 21.303], [-0.802, 6.406, 21.305], [-5.606, 4.804, 21.302], [-2.404, 3.203, 21.326], [0.002, 3.998, 21.308], [-3.207, 5.607, 21.322], [1.608, 7.21, 21.31], [-1.605, 8.812, 21.322]]}, "structure_relaxed_in_r2scan": {"lattice_angstrom": [[3.205, 6.409, 0.0], [-6.409, 3.205, 0.0], [0.642, -0.968, 39.389]], "species": ["Zr", "Zr", "Zr", "Zr", "Si", "Si", "Si", "Si", "Si", "Si", "Si", "Zr", "Zr", "Zr", "Zr", "P", "P", "P", "P", "P", "P", "B", "B", "B", "B", "B", "P", "P", "P", "P", "P", "B", "B", "B", "B", "B", "P", "P", "P", "P", "P", "B", "B", "B", "B", "B", "P", "P", "P", "P", "P", "B", "B", "B", "B", "B", "P", "P", "P", "P", "P", "B", "B", "B", "B", "B", "P", "P", "P", "P", "P", "B", "B", "B", "B", "B", "P", "P", "P", "P", "P", "B", "B", "B", "B", "B", "P", "P", "P", "P", "P", "B", "B", "B", "B", "B", "P", "P", "P", "P", "P", "B", "B", "B", "B", "B", "P", "P", "P", "P", "Zr", "Zr", "Zr", "Zr", "Si", "Si", "Si", "Si", "Si", "Si", "Si", "Si", "Zr", "Zr", "Zr", "Zr", "Si", "Si", "Si", "Si", "Si", "Si", "Si", "Si", "Zr", "Zr", "Zr", "Zr", "Si", "Si", "Si", "Si", "Si", "Si", "Si", "Si"], "cartesian_positions_angstrom": [[0.138, 6.578, -15.899], [-3.033, 8.172, -15.881], [-1.394, 3.353, -15.862], [-4.688, 5.002, -15.839], [-3.827, 2.579, -15.073], [-2.255, 5.752, -14.999], [-0.763, 0.824, -14.791], [1.05, 4.346, -14.76], [0.161, 2.559, -13.572], [-1.374, 7.377, -13.512], [-3.058, 4.131, -13.528], [-5.476, 3.335, -12.802], [-0.681, 4.955, -12.667], [-3.851, 6.562, -12.686], [-2.133, 1.746, -12.474], [1.759, 5.694, -11.959], [-1.584, 5.903, -10.226], [-1.579, 3.524, -10.2], [-4.796, 5.941, -10.197], [-4.861, 3.63, -10.166], [1.579, 6.701, -10.105], [-3.2, 6.291, -9.093], [-3.229, 3.285, -9.087], [-0.02, 6.361, -9.075], [0.017, 3.182, -9.082], [-0.015, 0.084, -9.031], [-3.197, 7.994, -8.02], [-0.049, 8.026, -7.991], [0.055, 4.782, -7.926], [-0.038, 1.63, -7.872], [-3.194, 4.797, -7.853], [-1.622, 8.022, -6.835], [1.639, 4.796, -6.814], [-1.65, 1.615, -6.799], [-1.576, 4.793, -6.785], [-4.821, 4.821, -6.764], [-4.827, 3.202, -5.666], [1.616, 3.215, -5.649], [1.6, 6.409, -5.68], [-1.613, 3.204, -5.653], [-1.588, 6.417, -5.68], [0.003, 6.409, -4.537], [-3.217, 3.204, -4.532], [-3.191, 6.41, -4.533], [-0.011, -0.0, -4.532], [-0.002, 3.202, -4.531], [-3.205, 1.602, -3.399], [-3.205, 4.807, -3.399], [-3.205, 8.012, -3.399], [0.0, 1.602, -3.399], [0.0, 4.807, -3.399], [1.602, 4.807, -2.266], [-1.602, 1.602, -2.266], [-1.602, 4.807, -2.266], [-1.602, 8.012, -2.266], [-4.807, 4.807, -2.266], [1.602, 6.409, -1.133], [-1.602, 3.205, -1.133], [-1.602, 6.409, -1.133], [-4.807, 3.205, -1.133], [1.602, 3.205, -1.133], [-3.205, 6.409, 0.0], [0.0, 0.0, 0.0], [0.0, 3.205, 0.0], [0.0, 6.409, 0.0], [-3.205, 3.205, 0.0], [-3.205, 8.012, 1.133], [0.0, 1.602, 1.133], [0.0, 4.807, 1.133], [-3.205, 1.602, 1.133], [-3.205, 4.807, 1.133], [-1.602, 4.807, 2.266], [-1.602, 8.012, 2.266], [-4.807, 4.807, 2.266], [1.602, 4.807, 2.266], [-1.602, 1.602, 2.266], [-1.602, 6.409, 3.399], [-4.807, 3.205, 3.399], [1.602, 3.205, 3.399], [1.602, 6.409, 3.399], [-1.602, 3.205, 3.399], [0.007, 3.207, 4.546], [-0.008, 6.406, 4.532], [-3.197, 3.209, 4.532], [-3.212, 6.405, 4.546], [-0.0, 0.0, 4.503], [-0.013, 4.818, 5.704], [-3.206, 1.603, 5.648], [-3.189, 4.795, 5.705], [-3.237, 8.037, 5.646], [0.029, 1.576, 5.648], [-1.647, 8.032, 6.729], [-1.562, 1.581, 6.73], [1.587, 4.843, 6.827], [-4.792, 4.769, 6.826], [-1.601, 4.806, 6.89], [1.601, 3.203, 7.913], [-1.647, 6.513, 7.946], [-1.561, 3.1, 7.946], [-4.776, 3.126, 7.982], [1.57, 6.486, 7.982], [-0.069, 7.095, 8.963], [-3.139, 2.516, 8.962], [-3.266, 6.564, 9.015], [0.058, 3.049, 9.016], [3.204, 6.408, 9.123], [-3.774, 7.968, 10.313], [0.567, 1.642, 10.313], [-2.525, 3.207, 10.723], [-0.682, 6.403, 10.724], [-0.028, 3.999, 11.45], [-3.179, 5.61, 11.451], [-4.773, 2.374, 11.577], [1.566, 7.236, 11.577], [1.601, 3.201, 13.655], [-1.604, 4.805, 13.674], [-6.411, 3.203, 13.697], [0.812, 5.598, 13.708], [-4.018, 4.011, 13.707], [-2.408, 7.2, 13.705], [-0.799, 2.411, 13.704], [-0.001, 8.009, 13.736], [-0.803, 6.398, 15.891], [2.396, 4.798, 15.894], [-2.404, 3.211, 15.893], [0.805, 1.606, 15.89], [-0.004, 4.004, 16.776], [-3.204, 5.604, 16.774], [1.602, 7.209, 16.769], [-1.604, 8.811, 16.766], [0.796, 5.609, 18.278], [-2.406, 7.21, 18.274], [-0.8, 2.399, 18.278], [-4.004, 4.002, 18.277], [1.604, 3.202, 19.153], [-1.606, 4.804, 19.162], [3.202, 6.408, 19.148], [-0.001, 8.012, 19.161], [-4.006, 8.006, 21.333], [-0.807, 6.407, 21.338], [-5.61, 4.806, 21.34], [-2.403, 3.203, 21.357], [0.001, 3.995, 21.335], [-3.208, 5.607, 21.348], [1.608, 7.215, 21.333], [-1.604, 8.82, 21.34]]}}], "notes_on_the_results": {"notes": ["in cell 1 the two interfaces together are rich in the semiconductor's anions, as the search could choose among a face's endings and add atoms; a real contact with fewer to draw on could have another barrier", "the search could add or remove atoms at the chemical potentials given, as if from a reservoir, and the interface energy includes what that gained; had the two crystals been their only source, with pure elements left over, the same cells would give 1.86 J/m², or less if those elements reacted in turn"]}, "run_times": ["structure search with the learned potential PET-MAD, 2 runs (136 to 146 atoms): 917 to 1,063 s each on 16 vCPUs (AMD EPYC).", "r²SCAN relaxation in our DFT code (146 atoms): 77 s on 16 vCPUs (AMD EPYC).", "r²SCAN single point in our DFT code (146 atoms): 210 s on 16 vCPUs (AMD EPYC)."]}